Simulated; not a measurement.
{"formula": "Cu2SiSe2S", "space_group": "Cmc2_1", "property": "Bader charges", "method": {"name": "r²SCAN, with Bader's analysis of the density", "program": "our DFT code", "known_error": "In our tests on over 100 crystals, our DFT code's and VASP's mean charges of an element differed by 0.01 e in the median, and by about 0.3 e at most, in perchlorates, where our DFT code's match a calculation with all the electrons."}, "notes": ["A Bader charge is not an oxidation state: in a salt it's usually smaller, and in an alloy it also counts how the atoms share the space.", "Our own script averages the atoms' charges, and gives any maximum of the density on a bond between two like atoms of a non-metal or metalloid to those atoms.", "The remaining notes are on the crystal's structure and ground state.", "r²SCAN puts Cu's and Ag's filled d levels too high, so such a compound's gap is typically 0.6 to 1.1 eV too narrow, and can close."], "caution": "The crystal's structure or ground state is in some doubt; see the notes after the results.", "structure": {"cell": {"a": 11.426, "b": 6.575, "c": 6.224}, "sites": [["Cu", "8b", 0.1507, 0.1731, 0], ["Si", "4a", 0, 0.3394, 0.4856], ["Se", "8b", 0.1636, 0.1768, 0.3826], ["S", "4a", 0, 0.3485, 0.8522]], "relaxed_in": "r²SCAN", "starting_structure": "a calculated one, made by putting other elements into a structure from the Materials Project or the Crystallography Open Database and relaxing it with the learned potential PET-OMat"}, "values": {"mean_charges_e": {"Cu": 0.46, "Si": 2.26, "Se": -0.96, "S": -1.26}, "mean_basin_volumes_Å3": {"Cu": 14.4, "Si": 8.2, "Se": 27.7, "S": 24.4}}, "ground_state": {"method": "r²SCAN", "program": "our DFT code", "energy_above_hull_meV_per_atom": 32, "magnetic_order": "none"}, "notes_on_the_results": {"notes": ["The remaining notes are on the crystal's structure and ground state.", "Another structure of this formula, one from our own calculations in space group Cc, lies 22 meV per atom below the crystal."]}, "run_times": {"this_property": ["Our DFT code, r²SCAN single point with Bader charges (12 atoms, 180 k-points): 28 s on 4 vCPUs (AMD EPYC)."]}}